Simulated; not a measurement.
{"formula": "LaPuO5", "space_group": "C2/c", "property": "Bader charges", "method": {"name": "r²SCAN+U (U = 1 eV on Pu), with Bader's analysis of the density", "program": "our DFT code", "known_error": "In our tests on over 100 crystals, our DFT code's and VASP's mean charges of an element differed by 0.01 e in the median, and by about 0.3 e at most, in perchlorates, where our DFT code's match a calculation with all the electrons."}, "notes": ["Sites are numbered by element in the order of the structure's list, and are given only where an element's atoms differ by 0.05 e or more.", "A Bader charge is not an oxidation state: in a salt it's usually smaller, and in an alloy it also counts how the atoms share the space.", "Our own script averages the atoms' charges, and gives any maximum of the density on a bond between two like atoms of a non-metal or metalloid to those atoms.", "The values leave out spin–orbit coupling.", "The remaining notes are on the crystal's structure and ground state.", "With spin–orbit coupling a gap in r²SCAN+U is usually too narrow, so it needn't be nearer the real one than the gap without.", "r²SCAN+U can choose the wrong magnetic order, or give one to a crystal that really has none."], "caution": "The crystal's structure or ground state is in some doubt; see the notes after the results.", "structure": {"cell": {"a": 9.489, "b": 6.686, "c": 8.243, "beta": 115.77}, "sites": [["La", "4e", 0, 0.455, 0.25], ["Pu", "4a", 0, 0, 0], ["O", "4e", 0, 0.0939, 0.25], ["O", "8f", 0.0047, 0.294, 0.968], ["O", "8f", 0.2169, 0.0076, 0.6102]], "relaxed_in": "r²SCAN+U (U = 1 eV on Pu)", "starting_structure": "a calculated one from the Alexandria database"}, "values": {"mean_charges_e": {"La": 2.26, "Pu": 2.81, "O": -1.01}, "charges_of_unlike_sites_e": {"O1": -1.09, "O2": -1.06, "O3": -0.93}, "mean_basin_volumes_Å3": {"La": 19.2, "Pu": 13.3, "O": 17.0}}, "ground_state": {"method": "r²SCAN+U", "program": "our DFT code", "energy_above_hull_meV_per_atom": 98, "magnetic_order": "antiferromagnetic"}, "notes_on_the_results": {"notes": ["The remaining notes are on the crystal's structure and ground state.", "The ground state's moments on plutonium are the spins alone, without the orbital moments that spin–orbit coupling brings. The real moments on plutonium, and their order, may be quite different, or they may vanish."]}, "run_times": {"this_property": ["Our DFT code, r²SCAN+U single point with Bader charges (28 atoms, 96 k-points, spin-polarised): 2.4 min on 16 vCPUs (Intel Xeon)."]}}